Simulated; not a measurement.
{"formula": "LiZnNbO4", "space_group": "P4_322", "property": "the electronic and static permittivities, Born charges and optical vibrations at Γ", "method": {"name": "the dielectric response, starting from the crystal as relaxed in r²SCAN", "program": "our DFT code", "run_in": "r²SCAN", "as_run": ["Our DFT code calculated the response to a field and the vibrations at Γ by perturbation theory in r²SCAN, for the relaxed crystal."], "by_quantity": ["birefringence: r²SCAN, of the electrons alone, at long wavelengths; in size", "refractive index: r²SCAN, of the electrons alone, at long wavelengths"], "in_general": "Perturbation theory gives the electronic permittivity and, except in most magnets, the Born charges. Where it can't take the ground state's functional, another stands in. Harmonic vibrations give the ions' part. Against measurements, r²SCAN's electronic permittivity was typically 5% off (HSE06's 2%), at worst 31% high or 66% low, and the top frequency 3%. Across 120 crystals, r²SCAN's static permittivity was typically 4% off below 20, and 21% above. Our DFT code gives the electrons' response and force constants. A repeat uses VASP. Our own scripts take slopes where runs give only forces or Berry phases, impose symmetry and sum rules, find the modes, and apply Gonze and Lee's formulas."}, "notes": ["Our DFT code calculated the response to a field and the vibrations at Γ by perturbation theory in r²SCAN, for the relaxed crystal."], "values": {"electronic_permittivity": 4.22, "static_permittivity": 16.2, "refractive_index": 2.053, "birefringence": 0.045, "lowest_optical_vibration_at_Γ_in_cm⁻¹": 90, "highest_vibration_at_Γ_without_the_longitudinal_shift_in_cm⁻¹": 810, "highest_vibration_at_Γ_with_the_longitudinal_shift_in_cm⁻¹": 835}, "structure": {"cell": {"a": 6.075, "c": 8.356}, "sites": [["Li", "4a", 0, 0.2153, 0], ["Zn", "4c", 0.2589, 0.2589, 0.625], ["Nb", "4b", 0.5, 0.2128, 0], ["O", "8d", 0.0163, 0.2631, 0.2529], ["O", "8d", 0.2657, 0.4816, 0.0159]], "relaxed_in": "r²SCAN", "starting_structure": "a measured one from the Crystallography Open Database"}, "notes_on_the_results": {"notes": ["Electronic permittivity ε∞, with the ions held: 4.15 in the plane of a and b and 4.34 along c, with a mean of 4.22. Well below the gap and above the vibrations, the mean gives a refractive index of 2.053, and the birefringence is 0.045, with the higher index for a field along c.", "Born charges in e, as means over directions: Li +1.07 (principal values +0.82, +0.90 and +1.50), Zn +2.44 (principal values +2.18, +2.43 and +2.72), Nb +5.63 (principal values +4.86, +5.52 and +6.50), O1 −2.16 (principal values −3.64, −1.56 and −1.26), O2 −2.42 (principal values −3.51, −2.48 and −1.25).", "Static permittivity, with the ions free and the cell held: 14.3 in the plane of a and b and 20.0 along c, with a mean of 16.2. Of the 12.0 that the ions add to the mean, 1.44 comes from the vibration at 231 cm⁻¹ (kinetic energy 48% O, 25% Zn and 20% Nb), 1.41 from that at 196 cm⁻¹ (63% O and 34% Zn) and 1.16 from that at 330 cm⁻¹ (60% O, 17% Zn, 13% Nb and 10% Li). The lowest vibration that adds 0.1 or more is at 90 cm⁻¹ (61% Nb and 19% O), and adds 0.19. The polar vibrations' mean frequency, weighted by what each adds and taken over inverse squares, is 223 cm⁻¹.", "Optical vibrations at Γ, without the longitudinal shift, run from 90 to 810 cm⁻¹, and number 81. The lowest one's kinetic energy is 61% Nb and 19% O, and the highest one's 95% O. With the field that a long polar wave brings, the highest frequency in any direction is 835 cm⁻¹, and that vibration's kinetic energy is 86% O."]}, "run_times": {"this_calculation": ["Our DFT code, r²SCAN DFPT Γ-point phonons, permittivity and Born charges with their ground state (28 atoms, 36 k-points, further k-points of its own for the field's response): 75 s on 16 vCPUs (AMD EPYC)."]}}